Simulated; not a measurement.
{"formula": "Mg3Mn2Si4O14", "space_group": "C2/c", "property": "relaxed structure and formation energy", "method": {"name": "r²SCAN+U (U = 1.7 eV on Mn)", "program": "dft", "known_error": "On oxides and halides with a U in our tests, it missed measured formation enthalpies by 0.03 eV per atom and volumes by 1% on average. Its competing phases and elements may have used any of our builds. Put on one zero, their energies agreed within 0.13 meV per atom in nine of ten, but about one magnetic run in fifty ended in another state."}, "notes": ["A learned potential took the relaxation's first steps, and DFT finished it. No distortion of lower symmetry was looked for, except any that an order of spins or orbitals brings, so the crystal may be unstable against one.", "The hull is built from a list of measured and predicted phases of these elements, in the same method. Most of those were relaxed by a learned potential and then loosely by DFT, which in a few left the potential's cell as it was.", "The energies of the metals with a U, and of O₂, F₂ and Cl₂, each have a shift that is fitted to measured formation enthalpies.", "A label such as Mg1 counts that element's sites, in the structure's order.", "The formation energy is relative to hcp Mg, Mn's fitted energy, diamond Si and O₂'s fitted energy.", "In our tests on oxides, the gap in r²SCAN with a U missed measured ones by 0.5 eV on average, and was about as often too wide as too narrow.", "r²SCAN+U can choose the wrong magnetic order, or give one to a crystal that really has none."], "caution": "Some of these results are doubtful; see the notes after them.", "structure": {"cell": {"a": 16.898, "b": 7.555, "c": 9.869, "beta": 124.35}, "sites": [["Mg", "4e", 0, 0.3918, 0.25], ["Mg", "8f", 0.1667, 0.0942, 0.3855], ["Mn", "4a", 0, 0, 0], ["Mn", "4e", 0, 0.7881, 0.25], ["Si", "8f", 0.1182, 0.3683, 0.1045], ["Si", "8f", 0.1847, 0.2638, 0.7032], ["O", "8f", 0.0467, 0.4102, 0.9107], ["O", "8f", 0.0707, 0.0409, 0.912], ["O", "8f", 0.0709, 0.2445, 0.1773], ["O", "8f", 0.1119, 0.1151, 0.6932], ["O", "8f", 0.1514, 0.4582, 0.7244], ["O", "8f", 0.1989, 0.2781, 0.5563], ["O", "8f", 0.2135, 0.2839, 0.1268]], "relaxed_in": "r²SCAN+U (U = 1.7 eV on Mn)", "before_relaxation": {"source": "a calculated one from the Materials Project", "space_group": "C2/c", "cell": {"a": 17.077, "b": 7.648, "c": 9.949, "beta": 124.41}, "sites": [["Mg", "4e", 0, 0.3914, 0.25], ["Mg", "8f", 0.1683, 0.0943, 0.3887], ["Mn", "4a", 0, 0, 0], ["Mn", "4e", 0, 0.7874, 0.25], ["Si", "8f", 0.119, 0.3684, 0.1063], ["Si", "8f", 0.1856, 0.2659, 0.7053], ["O", "8f", 0.0455, 0.4115, 0.9125], ["O", "8f", 0.0718, 0.0397, 0.9127], ["O", "8f", 0.0728, 0.2439, 0.1807], ["O", "8f", 0.1116, 0.1192, 0.6928], ["O", "8f", 0.1542, 0.4604, 0.7295], ["O", "8f", 0.2003, 0.2811, 0.5585], ["O", "8f", 0.2134, 0.2861, 0.124]]}}, "values": {"formation_energy_eV_per_atom": -2.833, "energy_above_hull_meV_per_atom": 76, "band_gap_eV": 2.39, "gap_is_direct": false, "least_direct_gap_eV": 2.42, "density_g_per_cm3": 3.31, "volume_Å3_per_atom": 11.31, "magnetic_order": "ferromagnetic", "kind_of_order_is_decided_in_this_method": false, "net_moment_μB_per_formula_unit": 8.0, "dimensions_of_bonding": 3, "is_polar": false, "nearest_neighbours_Å": {"Si–O": 1.6, "Mn–O": 1.86, "Mg–O": 1.99}, "neighbours": {"Mg1": "4 O (2 at 1.99 and 2 at 2.04 Å) [MgO₄, with angles of 83, 100, 114 and 130°]", "Mg2": "5 O at 2.01 to 2.23 Å", "Mn1 and Mn2": "6 O (4 at 1.86 to 1.99 and 2 at 2.35 to 2.37 Å)", "Si1 and Si2": "4 O at 1.60 to 1.64 Å [SiO₄ tetrahedron, angles 101 to 119°]", "O1": "1 Si at 1.62 Å, 1 Mg at 1.99 Å and 1 Mn at 1.99 Å", "O2": "2 Mn at 1.86 and 1.87 Å and 1 Mg at 2.05 Å", "O3": "1 Si at 1.64 Å, 2 Mg at 2.04 and 2.09 Å and 1 Mn at 2.35 Å", "O4": "1 Si at 1.63 Å, 2 Mn at 1.97 and 2.37 Å and 1 Mg at 2.23 Å", "O5 and O7": "2 Si at 1.63 to 1.64 Å (128 to 129° apart)", "O6": "1 Si at 1.60 Å and 2 Mg at 2.01 and 2.22 Å"}, "shortest_distances_of_other_pairs_Å": {"Si–Si": 2.93, "Mn–Mn": 2.94, "Mg–Mn": 2.99, "Mg–Si": 3.05, "Mn–Si": 3.12, "Mg–Mg": 3.24}, "lowest_mixture_of_other_formulas": [{"formula": "MgSiO3", "space_group": "P2_1/c", "share_of_atoms": 0.58, "formation_energy_eV_per_atom": -3.158, "structure_is_from": "the Materials Project"}, {"formula": "MgMn6SiO12", "space_group": "I4_1/acd", "share_of_atoms": 0.29, "formation_energy_eV_per_atom": -2.318, "structure_is_by_analogy": true}, {"formula": "SiO2", "space_group": "P3_221", "share_of_atoms": 0.13, "formation_energy_eV_per_atom": -3.12, "structure_is_from": "the Materials Project"}], "energy_above_that_mixture_meV_per_atom": 76}, "notes_on_the_results": {"notes": ["Through its 4 O, Mg1 shares an edge with 1 Mn, and corners with 2 Mg (Mg–O–Mg 104°), 2 Mn and 4 Si. Through its 5 O, Mg2 shares edges with 1 Mg and 2 Mn, and corners with 1 Mg (Mg–O–Mg 104°), 1 Mn and 4 Si. Through its 6 O, Mn1 shares edges with 2 Mg and 2 Mn, and corners with 4 Mg and 4 Si. Through its 6 O, Mn2 shares edges with 3 Mg and 2 Mn, and corners with 4 Si. Through its 4 O, each Si shares corners with 3 Mg, 2 Mn and 2 Si (Si–O–Si 128 to 129°).", "No other structure of this formula was found to lie lower.", "The magnetic order is undecided, since the lowest states are too close to rank with confidence.", "The gap depends on the order: in r²SCAN+U and on the same k-points, another state, with opposed spins and no net moment, has a gap that is 0.05 eV wider.", "Occupations of the d shells' natural orbitals, out of 1 for each spin, with U = 1.7 eV on Mn: Mn1, majority 1.00 × 2, 0.99, 0.98, 0.45 and minority 0.26, 0.11 × 2, 0.08, 0.04; Mn2, majority 1.00, 0.99 × 2, 0.98, 0.49 and minority 0.25, 0.11, 0.10, 0.06 × 2.", "The electrons with a U may settle in several states, and this is the lowest that a search found in this cell.", "The band gap is indirect, from the zone-boundary point k = (0.5, 0.5, 0) to Γ. Both edges of the gap belong to the majority spin. The least direct gap within one spin lies at Γ. Here k is in the reciprocal axes of the conventional cell."]}, "run_times": {"relaxation_and_ground_state": ["The learned potential PET-OMat, first guess at the structure, which DFT may not use (46 atoms): 15 s on 4 vCPUs (Intel Xeon).", "r²SCAN+U single point, 21 runs (spin-polarised): from 9 s (46 atoms, 16 k-points, light settings) to 2.8 min (92 atoms, 64 k-points) on 16 vCPUs, summing to 11 min.", "r²SCAN+U search for the lowest filling of the orbitals, 2 runs (46 atoms, 9 k-points, spin-polarised, light settings): 44 to 53 s each on 4 vCPUs (AMD EPYC).", "r²SCAN+U relaxation (46 atoms, 24 k-points, spin-polarised, 6 steps): 32 s on 16 vCPUs (AMD EPYC).", "r²SCAN+U single point with band energies, 2 runs (46 atoms, 128 k-points, spin-polarised): 80 s (bands at 67 k-points) and 1.9 min (bands at 37 k-points) on 16 vCPUs (AMD EPYC).", "Together these used 4.1 vCPU-hours."]}}